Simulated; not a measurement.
{"formula": "CaB4O7", "space_group": "Pmn2_1", "property": "point defect", "of": {"defect": "O vacancy", "site": ["O", "2a", 0, 0.7831, 0.6033]}, "method": {"name": "r²SCAN supercell at one k-point, searched from several starting structures in PBEsol, corrected for its size, and set against HSE06's band edges", "program": "VASP 6.6.1, with our DFT code for the band edges and the permittivity, and pydefect 0.10.1 for the correction", "known_error": "Seven anion vacancies' levels were 0.6 eV from measured ones on average; formation energies were 0.5 eV off for Schottky and Frenkel pairs, nearly all in halides, and a like calculation of neutral oxygen vacancies was 0.8 eV off."}, "notes": ["The remaining notes are on the crystal's structure and ground state.", "A real form can lie above another if it is made at high pressure or temperature. DFT can also misrank two forms, as r²SCAN puts rutile above anatase, and hcp Co above bcc.", "The gap in r²SCAN is typically 20 to 30% too narrow, by our tests."], "caution": "The crystal's structure or ground state is in some doubt; see the notes after the results.", "values": {"host_band_gap_eV": 8.59, "stable_charges": [2, 0, -1, -2], "transition_levels": [{"charges": "+2/0", "above_valence_band_eV": 3.96, "below_conduction_band_eV": 4.62}, {"charges": "0/-1", "above_valence_band_eV": 5.85, "below_conduction_band_eV": 2.74}, {"charges": "-1/-2", "above_valence_band_eV": 6.26, "below_conduction_band_eV": 2.33}], "formation_energy_with_fermi_level_at_valence_band_top_eV": {"+2": -5.5, "+1": -1.16, "0": 2.43, "-1": 8.28, "-2": 14.55, "-3": 23.2, "-4": 32.24}, "formation_energy_with_fermi_level_in_mid_gap_eV": 2.43, "growth_for_these_energies": {"favours_the_defect": "most", "chemical_potentials_from_elements_at_0_K_eV": {"O": -4.17}, "in_equilibrium_with": ["solid Ca₂B₆O₁₁ from the Materials Project", "solid CaB₆O₁₀ from the Materials Project", "solid B₆O from the Materials Project"]}, "opposite_growth": {"chemical_potentials_from_elements_at_0_K_eV": {"O": -1.1}, "in_equilibrium_with": ["O₂ gas at 1000 K and 1 bar"], "adds_to_formation_energy_eV": 3.07}, "unpaired_electrons": {"+2": 0, "0": 0, "-1": 1, "-2": 0}, "capture_of_a_carrier": {"charge_before": 1, "captures": "hole", "zero_phonon_line_eV": 4.34, "relaxation_energy_eV": 2.41, "mean_phonon_energy_meV": 101, "huang_rhys_factor": 23.8, "classical_barrier_to_nonradiative_capture_eV": 0.39, "emission_peak_if_radiative_eV": 1.93, "emission_width_at_300_K_eV": 1.18}}, "structure": {"cell": {"a": 10.583, "b": 4.367, "c": 4.192}, "sites": [["Ca", "2a", 0, 0.1955, 0], ["B", "4b", 0.1206, 0.6731, 0.4933], ["B", "4b", 0.2493, 0.8218, 0.0164], ["O", "2a", 0, 0.7831, 0.6033], ["O", "4b", 0.1336, 0.7229, 0.1529], ["O", "4b", 0.1378, 0.3522, 0.5704], ["O", "4b", 0.2251, 0.8629, 0.6571]], "relaxed_in": "r²SCAN", "starting_structure": "a calculated one from the Materials Project"}, "ground_state": {"method": "r²SCAN", "program": "our DFT code", "energy_above_hull_meV_per_atom": 6, "magnetic_order": "none"}, "notes_on_the_results": {"notes": ["Charges from +2 to −4 were calculated, in a supercell of 120 atoms whose images lie 9.5 Å apart. There, at one mean-value k-point, away from Γ, VASP relaxed 21 defect structures with PBEsol, and then, with r²SCAN, the best at each charge that the defect held. A relaxation stops, often at its first step in the second functional, once it is predicted to gain under 4 meV more in the first or 8 meV in the second, and that gain is counted. One that runs out of steps may have up to 50 meV left. The size correction (after Kumagai and Oba) uses a static permittivity of 9.9 to 13.5 by axis. Of three sites it is on the one that is lowest at a charge of +2, by 0.04 and 0.34 eV in PBEsol. Its other charges were started only there, and on another site its levels may differ. Of the four sites that O has, only three were calculated.", "Aligned by the mean electrostatic potential, HSE06's valence-band top lies 0.89 eV below r²SCAN's, and its conduction-band bottom 0.56 eV above r²SCAN's, whose gap is 7.13 eV with the supercell's settings. Unless it is said below, a deep level stays put while those edges move, so its depth changes by that edge's shift.", "The level (+2/0) takes more than one electron at once (negative U), and there the charge +1 lies 0.38 eV higher.", "At a charge of +2, its 2 nearest B (at first 1.44 Å away) move about 0.45 Å outwards. At a charge of 0, its 2 nearest B (at first 1.44 Å away) move about 0.2 Å inwards. At a charge of −1, with one unpaired electron and 51% of the atoms' spin on two B, its 2 nearest B (at first 1.44 Å away) move about 0.05 Å outwards. At a charge of −2, its 2 nearest B (at first 1.44 Å away) move about 0.05 Å outwards.", "At a charge of −4 it or the atoms near it can rearrange, but the best such structure that was found misses being stable by 0.52 eV where it comes nearest: its 2 nearest B (at first 1.44 Å away) move by up to 0.1 Å outwards and 0.6 Å inwards.", "These energies put the crystal 2 meV per atom above its competing phases of other formulas, which is within the functional's error, so it is taken as level with them, which narrows the chemical potentials' range or fixes them.", "At a charge of +1 the defect can capture a hole from the valence-band top, which frees 4.34 eV. The atoms then move, by 2.1 amu^½ Å in mass-weighted distance, and give 2.41 eV to phonons, so the emission peaks at 1.93 eV. Of that relaxation, 0.43 eV is the correction for the cell's size, mostly for the ions' polarisation beyond it. The motion and its forces are only those within the cell. By the forces that set off that motion, the phonons' mean energy is 101 meV, and so the Huang–Rhys factor is 24. That makes the band 1.16 eV wide at half its height in the cold, and 1.18 eV at 300 K. The two states' parabolas cross 0.39 eV up, which is the classical barrier to capture without light. Any error in HSE06's gap passes into these energies. This capture is at the level (+2/+1), 4.34 eV above the valence-band top and 4.25 eV below the conduction-band bottom. That isn't among the levels above, since the state at a charge of +1 misses being stable by 0.38 eV where it comes nearest. In that state, with one unpaired electron and 55% of the atoms' spin on two B, its 2 nearest B (at first 1.44 Å away) move about 0.15 Å outwards. Stiff modes rule the phonons' mean energy, so the Huang–Rhys factor is a lower bound. The hole is taken from its band's edge, though by this method it first traps itself in this crystal, by 1.11 eV, which would lower the zero-phonon line by as much. In our tests in GaN, this method's emission peaks were 0.15 to 0.9 eV too low.", "O₂ is taken as no richer than at 1000 K and 1 bar, and all else is at 0 K. With the Fermi level less than 2.75 eV above the valence-band top, or less than 1.32 eV below the conduction-band bottom, its energy is below zero, so it would form until it had pushed the Fermi level back.", "The size correction reaches 3.1 eV, so the energy at a charge of −3 and −4 is less sure. HSE06 often makes so wide a gap too narrow, by a few tenths of an eV or, in the widest, by over 2 eV, so levels may lie further from one edge or both than is given, and one just inside the true gap may be missed. The edges' error also passes into the formation energies of charged states, and of those with a shallow or localised carrier.", "The remaining notes are on the crystal's structure and ground state.", "The crystal lies 6 meV per atom above another structure of this formula, one from the Materials Project in space group P2_1/c."]}, "run_times": {"this_property": ["Our DFT code, r²SCAN single point (24 atoms, 60 k-points): 12 s on 4 vCPUs (AMD EPYC).", "Our DFT code, HSE06 single point with band energies (24 atoms, 36 k-points, bands at 2 k-points): 41 s on 16 vCPUs (AMD EPYC).", "Our DFT code, r²SCAN single point with band energies (24 atoms, 147 k-points, bands at 4 k-points): 20 s on 4 vCPUs (AMD EPYC).", "Our DFT code, r²SCAN DFPT Γ-point phonons, permittivity and Born charges with their ground state (24 atoms, 60 k-points, further k-points of its own for the field's response): 46 s on 16 vCPUs (AMD EPYC).", "pydefect, finite-size charge corrections, 26 runs: 2 to 3 s each on 4 vCPUs, summing to 54 s.", "Its runs, timed or not, include those on the perfect crystal, and any on an element, but not those behind its hull of competing phases."]}}